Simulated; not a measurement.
{"defect": "a dangling bond on Ga, backed by three As", "passivant": "Cl", "place": "0.8 Å into the In₀.₅Ga₀.₅As from interface 2, the lower (110) face of In₀.₅Ga₀.₅As under Al₂O₃", "stack": "Al₂O₃ on In₀.₅Ga₀.₅As(110)", "series": ["one dangling bond's passivants (at H118, a dangling bond on Ga, backed by three As) in a stack of Al₂O₃ on In₀.₅Ga₀.₅As(110), by the passivant", "Cl on the dangling bonds in a stack of Al₂O₃ on In₀.₅Ga₀.₅As(110)"], "model": "The clean cell has 262 atoms and is 11.8 × 12.5 Å in the plane. It repeats 18 Å of In₀.₅Ga₀.₅As and 12 Å of amorphous Al₂O₃, with no vacuum. The cell is a periodic stack of 18 Å of In₀.₅Ga₀.₅As(110), at its own r²SCAN lattice in the plane, and 12 Å of amorphous Al₂O₃, of about 3.2 g/cm³. The alloy is ordered, with In and Ga in alternate (110) planes, and Ga in the outer ones. The channel's two faces have 8 Ga–O, 4 As–Al, 2 Ga–H and 2 As–H bonds. The film has just enough oxygen to close every shell. The learned potentials NEP89 and PET-MAD melted the film and cooled it over about 110 ps, with restraints that kept the faces' chosen bonds, the layers and a small dipole, and kept it from crystallising. It was chosen from several such quenches for a clean gap and a weak field in the channel, in r²SCAN. r²SCAN made and undid 12 defects in it, to let it settle, and relaxed its atoms and its period. A real interface has many local structures, and this is only one model. Its faces' As was allowed to bond to the film's metal but not to O, which sets a large dipole. Six As and two Ga atoms there are threefold. In HSE06 the film's bands, and probably its defects' levels with them, lie 1.5 eV lower against the channel than on a cation-terminated (001) face, and the barrier for electrons is 1.2 eV in place of 2.8. Measured barriers are nearer the latter.", "method": "Plane-wave PAW DFT in our DFT code, with waves that fade out about a cutoff of 510 eV and end at 561, the one k-point (¼, ¼, ¼) and 0.01 eV of Gaussian smearing. The meta-GGA r²SCAN and the screened hybrid HSE06 each relaxed all the atoms, at a fixed lattice. The learned potential PET-MAD, which knows no charge, relaxed 9 starts of the bare defect and 40 with the passivant, and proposed their forms. Rough neutral single points, and then the relaxed states' orbitals, suggested which charges could be stable with the Fermi level between about -1.6 and 2.2 eV on HSE06's scale below. No charge past ±4 was tried, nor past ±2 in a cell that differs from the clean one only by an O atom or an added H. r²SCAN relaxed the likeliest forms, and any that were built by rule, with the charge +1, 0 or −1 when bare and +2, +1 or 0 with the passivant. In each charge that the passivated one held, it also relaxed any new form among the lowest two that another learned potential found from those forms and 32 or more distortions. For the passivated defect that search had two rounds, whose starts and forms are counted together, repeats included. The second had more and other distortions, and handed up to twice as many forms to r²SCAN. HSE06 relaxed the lowest of them, and further starts. Each charge's lowest state was then solved again with a free spin and a search for lower electronic states. A charge counts only if it stays at the defect, and its periodic images are removed by this study's own solution of Komsa and Pasquarello's model for layered dielectrics. The single points are only of the charges that HSE06 holds. So small a cell can't show a shallow level. A layer's band edges are calculated apart, in the same functional on a k-mesh, and lined up by the potential at its inner atoms. They are the bulk material's, and lack a thin layer's confinement, though a monolayer's are those of the lone sheet. A crystal's have r²SCAN's shift from spin–orbit coupling, which nothing else has, and a glass's lie in the tails of its bands. No energy has vibrations or temperature.", "known_errors": "Against 10 measured activation energies of H₂'s reaction with dangling bonds and of the H's loss, with zero-point terms, HSE06 was 0.35 eV off on average (16% of their size). That missed our marks, but beat predicting no change between like cases. The others' mean misses were: HISS 0.36 eV (17%), r²SCAN 0.39 eV (18%). At the Si and Ge of a channel, its barriers counted from H₂ in the gas were on average 0.33 eV too low (21%), and its energies to free an H atom 0.48 eV too high (18%). Some of the measured barriers count from H₂ dissolved in the oxide, which could move that first error by 0.1 eV (6%) either way. Those are all in Si, SiGe, SiC or SiO₂, and no other material's, passivant's or step's energy was checked. r²SCAN's anharmonic X–H stretches were on average 2.6% from 12 measured ones, some of them on free surfaces. That failed our check, as it did no better between like cases than predicting no change. Against 10 measured levels of dangling bonds at Si and SiC under SiO₂, HSE06 was 0.58 eV off on average (28% of the gap). That failed our check, as it did no better between like cases than predicting no change. On Si its +1/0 levels were on average 0.31 eV too low (28%), and its 0/−1 levels 0.13 eV too high (12%). On SiC those of a C adatom over a second-layer C, which may not be the measured centre, were 2.01 eV too high (62%). Against 46 measured levels of main-group defects in bulk crystals, placed in the middle of such stacks' channels, HSE06 gave a value for 43, and was 0.13 eV off on average (7% of the gap). That missed our marks, but beat predicting no change between like cases. Against 24 measured levels of transition metals placed likewise, HSE06 was 0.18 eV off on average (13% of the gap). That passed our check. Against 9 measured levels in insulators, which are less surely assigned, HSE06 gave a value for 7, and was 0.54 eV off on average (8% of the insulator's calculated gap), mostly too low. That missed our marks, but beat predicting no change between like cases. Against 36 measured valence offsets at insulators, HSE06 was 0.73 eV off on average (36% of their size), mostly too low. That missed our marks, but beat predicting no change between like cases. HSE06's isotropic hyperfine couplings were a median of 22% from 9 measured ones. That missed our marks, but beat predicting no change between like cases. This stack's HSE06 barrier for holes from In₀.₅Ga₀.₅As into amorphous Al₂O₃, as a mean over its interfaces, is 1.04 eV (39%) over one laboratory's measurement. This stack's HSE06 barrier for electrons from the valence edge of In₀.₅Ga₀.₅As into amorphous Al₂O₃, as a mean over its interfaces, is 1.63 eV (48%) under the median of 2 laboratories' measurements. A 4×4 k-mesh moved r²SCAN's formation energies of seven defects by up to 0.03 eV (about 1%) in a stack on Si that is 12 Å wide, and a Si vacancy's by 0.18 eV (about 5%) in one of 11 Å. The search for forms had one round unless the method says two, and it can miss a lower one, above all in a glass. After one round, a harder search put some charge over 0.1 eV lower in r²SCAN in 18 of 70 random defects, by 0.55 eV on average (19% of those formation energies) and up to 1.3. After two, a third round did so in 8 of 50 others, by 0.47 eV on average (23% of those formation energies) and up to 1.0. A state with fewer than two unpaired electrons had our DFT code's light search for lower electronic states, and its standard one lowered none of 180 such states. In 139 defects, VASP's r²SCAN levels on the same structures differed by 0.02 eV on average (0.8% of the first layer's HSE06 gap). In 73 cases drawn at random, a wider search from another seed found a passivated form over 0.1 eV lower in r²SCAN for 21, by up to 3.44 eV (74% of its binding energy). In 69 cases, VASP's r²SCAN binding energy on the same structures differed by 0.03 eV on average (0.5%).", "notes": ["The stack was built round an H atom at this site, so a larger passivant may have less room than one that was there as the insulator grew.", "In each charge the search preferred forms in which the passivant stays as a cap on that atom. One with other bonds can be lower.", "In HSE06 the passivant isn't only a cap, as it also bonds to other atoms: in charge 0, Al255. Such a charge's energies aren't those of one bond.", "Bare: At a level outside the gap of In₀.₅Ga₀.₅As, one of the two charges would in time give its carrier to those bands. It stays at the defect here, since this thin cell's gap is wider or its own atoms hold it.", "With the passivant: Other charges were tried only in r²SCAN, which gave none that HSE06 took up. This cell can't show a shallow level.", "With the passivant: The defect may have further levels in its own layer's wider gap, since a charge whose orbital lies in the bands of In₀.₅Ga₀.₅As can't be kept on it here."], "conventions": "Edges, levels and orbitals count from each functional's own valence edge of In₀.₅Ga₀.₅As, where that layer comes nearest to the bare defect. A built-in field makes that edge vary with depth, which moves any energy that changes the charge. A binding energy is what it takes to remove the passivant, and a reaction energy is negative where passivation gives energy off. An energy at an edge or at mid-gap has the Fermi level there in In₀.₅Ga₀.₅As, and each defect in its lowest held charge. Atoms keep their numbers in the clean stack, added ones follow those, and z runs across the layers. Each near atom is at its periodic image nearest the defect, so a bond may cross the cell's edge. An IAO charge is an atom's charge in our DFT code's intrinsic atomic orbitals.", "band_edges_eV": {"HSE06": {"In₀.₅Ga₀.₅As": {"valence": 0.0, "conduction": 0.52}, "amorphous Al₂O₃": {"valence": -3.28, "conduction": 2.16}}, "HISS": {"In₀.₅Ga₀.₅As": {"valence": 0.0, "conduction": 0.84}, "amorphous Al₂O₃": {"valence": -3.83, "conduction": 2.68}}, "TASK": {"In₀.₅Ga₀.₅As": {"valence": 0.0, "conduction": 0.83}, "amorphous Al₂O₃": {"valence": -2.86, "conduction": 3.26}}, "r²SCAN": {"In₀.₅Ga₀.₅As": {"valence": 0.0, "conduction": 0.19}, "amorphous Al₂O₃": {"valence": -2.64, "conduction": 1.74}}, "G₀W₀ from HSE06, in the bulk crystal, on HSE06's scale, with no like correction to the defect's levels": {"known_error": "G₀W₀'s edges aren't shown to be better than the hybrids'. It has no vertex terms or vibrations, its gap of Si is 1.41 eV, or 26% over the 1.12 measured at room temperature, and a start from r²SCAN made seven crystals' gaps 6 to 15% narrower.", "In₀.₅Ga₀.₅As": {"valence": -0.53, "conduction": 0.14}}}, "binding_energy_eV": {"against a free Cl atom": {"with both in charge 0": {"HSE06": 4.71, "HISS": 4.78, "r²SCAN": 4.89}, "at the valence edge": {"HSE06": 3.49, "HISS": 3.35, "r²SCAN": 3.98}, "at mid-gap": {"HSE06": 3.75, "HISS": 3.77, "r²SCAN": 4.07}, "at the conduction edge": {"HSE06": 4.01, "HISS": 4.18, "r²SCAN": 4.17}}}, "reaction_energy_at_mid-gap_eV": {"exchanging atoms with Cl₂ molecules": {"HSE06": -2.44, "HISS": -2.56, "r²SCAN": -2.78}, "from HCl, giving off 1/2 H₂": {"HISS": -1.54, "r²SCAN": -1.81}}, "effect on the gap of In₀.₅Ga₀.₅As": {"bare, it has the charge +1 across the gap, as a fixed charge or an ionised donor; with the passivant, it is neutral across the gap": ["HSE06", "HISS", "r²SCAN"]}, "lowest_held_charges_as_the_Fermi_level_rises_through_that_gap": {"bare": {"HSE06": ["+1"], "HISS": ["+1"], "TASK": ["+1"], "r²SCAN": ["+1"]}, "passivated": {"HSE06": ["0"], "HISS": ["0"], "r²SCAN": ["0"]}}, "charge_transition_levels_eV": {"bare": {"+1/0": {"HSE06": 1.23, "HISS": 1.44, "TASK": 1.09, "r²SCAN": 0.91}, "0/−1": {"HSE06": 1.24, "HISS": 1.52, "TASK": 1.29, "r²SCAN": 0.99}}, "passivated": "No deep level was found."}, "agreement_of_the_functionals": {"spread_of_the_binding_energy_at_mid-gap": "0.32 eV, or 9% of HSE06's binding energy", "all_give_the_reaction_with_the_elements_one_sign": true, "all_give_one_effect_on_the_gap": true}, "bare_at_mid-gap_in_HSE06": [{"charge": "+1", "net_spin_moment_mu_B": 0, "atoms": [{"atom": "Ga5", "bonds_angstrom": {"As17": 2.429, "As6": 2.46, "As1": 2.465}, "bond_angles_degrees": [113.7, 122.4, 122.9], "iao_charge": 0.24, "iao_charge_in_the_clean_stack": 0.08}], "largest_move_of_a_host_atom_angstrom": {"within 5 Å": 0.57, "beyond": 0.07}, "included_correction_for_periodic_images_eV": 0.06}], "passivated_in_HSE06": [{"charge": "0", "net_spin_moment_mu_B": 0, "atoms": [{"atom": "Cl263", "bonds_angstrom": {"Ga5": 2.455, "Al255": 2.613}, "bond_angles_degrees": [116.3], "iao_charge": -0.27}, {"atom": "Ga5", "bonds_angstrom": {"Cl263": 2.455, "As17": 2.479, "As1": 2.493, "As6": 2.5}, "bond_angles_degrees": [100.4, 100.5, 103.0, 112.5, 118.0, 118.2], "iao_charge": 0.22, "iao_charge_in_the_clean_stack": 0.08}, {"atom": "O169", "bonds_angstrom": {"Al135": 1.72, "Al247": 1.83, "Al218": 1.963}, "bond_angles_degrees": [94.9, 114.6, 137.4], "iao_charge": -0.91, "iao_charge_in_the_clean_stack": -0.9}, {"atom": "Al251", "bonds_angstrom": {"O229": 1.768, "O134": 1.773, "O202": 1.796, "O261": 1.809}, "bond_angles_degrees": [85.1, 103.8, 113.1, 113.5, 115.6, 121.2], "iao_charge": 1.39, "iao_charge_in_the_clean_stack": 1.38}], "new_bonds_angstrom": {"Ga5–Cl263": 2.46, "O169–Al218": 1.96, "O202–Al251": 1.8, "Al255–Cl263": 2.61}, "broken_bonds_angstrom": {"O169–Al251": 2.92}, "largest_move_of_a_host_atom_angstrom": {"within 5 Å": 0.98, "beyond": 0.42}, "included_correction_for_periodic_images_eV": -0.01, "near_atoms_angstrom": {"Ga5": [-0.75, 0.0, 0.97], "Cl263": [0.75, 0.0, -0.97], "As1": [-2.07, -2.06, 0.52], "As6": [-2.06, 2.09, 0.53], "As17": [0.82, -0.02, 2.89], "O233": [-1.38, 1.16, -2.66], "Al255": [-0.39, -0.18, -3.32], "O207": [1.25, -3.34, -0.95], "Al257": [-0.51, 2.72, -2.55], "O261": [-1.14, -1.84, -3.24], "Al221": [2.76, -2.57, -1.18], "O202": [1.11, -1.02, -3.71], "O117": [0.53, 3.72, -1.61], "As12": [3.72, 2.07, 0.51], "O195": [0.62, 2.1, -3.85], "O213": [3.48, -1.6, -2.61], "In15": [-3.41, 2.04, 2.81], "In18": [-3.44, -2.06, 2.76], "Al251": [0.27, -2.55, -4.15], "Al128": [2.78, -0.66, -3.96], "Al218": [-2.81, -2.43, -3.28], "O229": [1.05, -4.04, -3.61], "O134": [0.09, -2.45, -5.91], "O169": [-2.42, -3.39, -4.95], "Al135": [-1.86, -4.95, -5.4], "Al247": [-3.93, -2.84, -5.81]}}], "charges_tried_and_not_held_with_the_passivant": {"r²SCAN": {"+2": "a hole lay in the stack's own filled states, wholly or in part", "+1": "the charge or a change of bonds went elsewhere in the stack"}}, "run_times": ["r²SCAN relaxation in our DFT code, 11 runs (261 to 262 atoms): 150 to 1,500 s each on 16 vCPUs (AMD EPYC, Intel Xeon).", "search of the defect's forms with the learned potential PET-MAD, 3 runs (261 to 262 atoms): 148 to 278 s each on 16 vCPUs (AMD EPYC).", "r²SCAN single point with a search for lower states in our DFT code, 5 runs (261 to 262 atoms): 119 to 205 s each on 32 vCPUs (AMD EPYC).", "r²SCAN rough single points on the proposed forms in our DFT code, 3 runs (261 to 262 atoms): 98 to 401 s each on 16 vCPUs (AMD EPYC, AMD EPYC 9755, Intel Xeon).", "r²SCAN relaxation in our DFT code, 5 runs (261 to 262 atoms): 173 to 1,329 s each on 32 vCPUs (AMD EPYC, Intel Xeon).", "HSE06 relaxation in our DFT code, 4 runs (261 to 262 atoms): 20 to 40 s each on one H200.", "HSE06 single point with a search for lower states in our DFT code, 4 runs (261 to 262 atoms): 54 to 59 s each on one H200.", "HISS single point with a search for lower states in our DFT code, 3 runs (261 atoms): 71 to 73 s each on one H200.", "HISS single point with a search for lower states in our DFT code, 2 runs (262 atoms): 74 to 85 s each on one H100.", "TASK single point with a search for lower states in our DFT code, 4 runs (261 to 262 atoms): 118 to 182 s each on 32 vCPUs (AMD EPYC, Intel Xeon).", "relaxations with a learned potential, and not DFT, 2 runs (262 atoms): 5 to 12 s each on one shared H100.", "HSE06 relaxation in our DFT code (262 atoms): 416 s on 32 vCPUs (AMD EPYC).", "HSE06 single point with a search for lower states in our DFT code (262 atoms): 56 s on one H100.", "r²SCAN relaxation in our DFT code (262 atoms): 14 s on one H100."]}